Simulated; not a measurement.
{"film": "amorphous In–Si oxide (In:Si = 5:1)", "defect": "one added H", "series": "Added H atoms in amorphous In–Si oxide (In:Si = 5:1), from site to site", "method": "Plane-wave PAW DFT in our DFT code, at the one k-point (¼, ¼, ¼) and at the film's own fixed lattice. r²SCAN found the structures, with the middle of a smooth cutoff at 330 eV in the searches and then at 540 eV. HSE06, DD-PBE0 and HISS are single points at those structures, at 510 eV. DD-PBE0 has 1/ε∞ = 0.274 of exact exchange, by the film's calculated ε∞, and HISS is a double range-separated hybrid. An even number of electrons was relaxed without spin, and then tested for a lower magnetic state in r²SCAN, but in the hybrids only at saddles with a narrow gap. \"HSE06, relaxed\" is no single point, but has each structure converged again in HSE06. At each charge DFT relaxed starting structures about the site, and for a full shell that stayed there a learned potential proposed more. The lowest form at the site was taken, which needn't be the lowest in the cell. Where hops were searched, it then settled, step by step, into any lower minimum that it reaches with its electrons kept, either over less than 0.2 eV or, if that minimum is no hop away, by a way no higher than its lowest hop. Values are for the settled form unless they say otherwise. H was searched throughout one sphere, of radius 3.5 Å about an O, so its forms lie at different places. At +1 it's a hydroxyl. At −1 it was searched as H⁻ on metal, and separately as a hydroxyl beside two electrons that metals trap within 4.2 Å of the H, and a level takes the lower of those in each method unless it says otherwise. That second search mostly began by drawing two metals together as the O between them made way, or by making room for a lone pair on any Sn, Sb or Ge. It had no learned potential, hops or settling, so how fast its form arises is unknown, and charge 0 wasn't started from it. A formation energy has the Fermi level at the conduction edge, counts O from ½O₂ and H from ½H₂ at rest, and has Kumagai and Oba's correction for a charge's images. A level (q/q′) is the Fermi level at which those charges tie. Levels are counted from the same method's conduction edge in the perfect cell, with its atoms at rest, so a negative one is in the gap and a positive one in the band. That edge is at Γ, from a 2×2×2 mesh. Electrons that spread over more than a quarter of the atoms are the band's, and give no value. Atoms' shares and charges, lengths and harmonic wavenumbers are r²SCAN's. A free energy adds the ideal gas and three modes for each atom that comes or goes, and no other change in the film's vibrations or edges. To see whether the glass itself had relaxed, each full shell's form was undone, with any missing O put back in the best of up to 25 holes. A form one hop away wasn't, and may include such a gain. It's the end of one of the lowest few hops, and others may end lower. A metal counts as bonded to O and to H within 2.65 and 2.45 Å for In and 2.15 and 1.95 Å for Si. A bond to O is broken or made if it passes that by 0.15 Å on both sides. Coordinates are in Å from the O, the vacant site, the H or the middle of two H.", "film's_making": "The film is modelled by 6 cubic and periodic cells of 155 atoms, with no surface and no hydrogen of their own. They're fully oxidised (In at +3, Si at +4), so no cation dopes them, and they have no carriers. A learned potential cooled each from a melt, at 30 K/ps from 1,900 to 700 K, at no pressure. Its cations began mixed at random, and cells so small can't show whether they would separate. r²SCAN relaxed the cells to zero pressure, though a cube keeps a shear stress, mostly of 1 to 2 GPa, and aged them: it put a vacancy (neutral, and +2) or a proton at each O, or a hydride beside each metal atom, relaxed, undid that and relaxed again, and kept forms that were over 0.04 eV lower with no O–O or metal–metal bond. A wider search can still find lower ones. A sputtered or ALD film isn't made so, and its structure may differ.", "known_errors": "A random sample of defects was repeated, across some tens of amorphous oxides of In or Sn with various other cations. At the same structures, 34 r²SCAN levels differed in VASP by 0.03 eV, and 70 formation energies by 0.05 (root mean squares; 2 and 4% of the gap). From each method's conduction edge, 136 levels lay on average 0.53 eV higher in r²SCAN than in the RPA with G₀W₀'s edge, and 0.38 higher in HSE06 (20 and 14% of G₀W₀'s gap). DD-PBE0's and HISS's differed from the RPA's by 2 and 4% of it (root mean squares), though their gaps are 19 and 23% wider. None of those was a one-electron level, or that of a hydroxyl's own search. At 16 sites in ten oxides with other cations than In, Ga and Zn, about 50% more starts were added to r²SCAN's search for a hydroxyl at −1. Fourteen kept their energy within 0.05 eV. One came out 0.09 eV higher, and one 0.74 lower, which lowers its level by about a third of r²SCAN's gap. The following tests are of the same methods in amorphous In–Ga–Zn oxides. At 34 sites r²SCAN's search was repeated with twice the effort and another seed. Of their 60 forms, 49 kept their energy within 0.05 eV. Seven came out lower, by up to 0.4 eV (about 30% of r²SCAN's gap), and four higher, by up to 0.75. Forms in five compositions were relaxed again in cells eight times as large, in r²SCAN at the lower cutoff and with no new search. Some bare vacancies then gave their electrons to the band, and fell by 0.4 to 1.5 eV (30% of r²SCAN's gap or more), so the small cell can hold forms that a film wouldn't. They were all three neutral ones whose filled level lay within 0.3 eV of the conduction edge, three of 13 from there to 0.7, and seven of nine at +1 within 0.6, but none of 13 deeper forms. With electrons kept at the defect, 39 levels moved by 0.05 eV (root mean square; 4% of that gap), and 81 formation energies by 0.06, but 20 others, in which more than five atoms move over 0.5 Å, by 0.18 (15%). Those tests were made before the hydroxyl was searched at −1. With about twice the starts its energy stayed within 0.05 eV at 17 of 24 sites, fell at six, by up to 0.3 eV (about 25% of r²SCAN's gap), and rose at one, by 0.4. A site then also starts from the whole cell's other minima, which lowered about one in eight, by a median of 0.3 eV and up to 1.2. Others may be missed by as much. In cells eight times as large, 20 forms with two electrons trapped beside one H were relaxed again too. Five of the nine whose filled level lay over r²SCAN's conduction edge or within 0.3 eV of it gave them to the band, but none of 11 deeper ones. With their electrons kept, their levels moved by 0.05 eV (root mean square; 3% of r²SCAN's gap). With the hydroxyl, 13 r²SCAN levels differed in VASP by 0.02 eV (2% of the gap), and 11 lay on average 0.57 eV over the RPA's, HSE06's 0.36 over, DD-PBE0's 0.04 under and HISS's 0.06 over (19, 12, 1 and 2% of G₀W₀'s gap). The correction for images puts its whole charge at the H, which by a model of two point charges lowers its level by about 0.02 eV.", "lab_check": "Nothing that this method gives for defects in this film has been checked against measurements. Against six measured amorphous oxides with Sn or Mg, HSE06's gaps were on average 31% too narrow, and HISS's and DD-PBE0's 12 and 15% off (root mean squares). What follows is of the same method in oxides of In, Ga and Zn alone. We found no measured thermodynamic level or formation energy of this defect in an amorphous film, so those and their trends with composition are unchecked. r²SCAN and HSE06 make H a shallow donor in crystalline ZnO, In₂O₃ and β-Ga₂O₃, as H or muonium is observed to be, while DD-PBE0 and HISS put its (+1/−1) level 0.3 eV under β-Ga₂O₃'s conduction edge. In dense amorphous InGaZnO₄ each method makes the lowest H⁺ stabler than the lowest H⁻ up to the conduction edge, in all eight cells, and in HSE06 no neutral atom was stable at any of 58 sites, as measured carriers and muons imply. A hydroxyl beside two trapped electrons, which was searched after that check, is stabler than the cell's lowest H⁺ at the edge in one of them in DD-PBE0 and HISS, and in none in r²SCAN or HSE06. With no bar set, H⁻'s filled level there (at the 50 or so sites where it stood out from the valence band) was on average 27% shallower in HSE06 than a measured state that grows with H but may be OH's, and 3 to 6% deeper in HISS and DD-PBE0. Five of hydrogen's harmonic wavenumbers in crystalline ZnO and In₂O₃ were 5.3% from measured ones in r²SCAN (root mean square, with the stretches' anharmonicity taken out), which just misses our bar of 5%. HSE06's gap of amorphous InGaZnO₄ is 21% under measured ones, and DD-PBE0's and HISS's are 8 to 9% over.", "cell": {"atoms": "In50 Si10 O95", "side_Å": 12.83, "film's_density_g/cm³": 6.14}, "site": "cell 3, site 83, an O that was chosen at random, apart from its cell's others", "cell's_gap_eV": {"r²SCAN": 1.38, "HSE06": 2.37, "DD-PBE0": 3.3, "HISS": 3.31, "HSE06, relaxed": 2.46}, "calculated_static_permittivity_in_the_correction": 13.7, "charges": [{"charge": "+1", "starting_structures": "57, of which 6 went to another place or bonding", "hydrogen_is": "a hydroxyl", "hydrogen": [{"nearest_O_Å": 1.015, "next_O_Å": 1.55, "between_those_O_Å": 2.56, "nearest_O's_metals": "In at 2.14 Å (6 O), In at 2.14 Å (6 O), In at 2.32 Å (6 O)", "Bader_charge_e": 0.63}], "from_the_chosen_site_Å": 3.11, "film's_change": {"furthest_move": "O by 0.58 Å", "move_over_0.5_Å": "1 O", "bonds_broken": "1 In–O", "bonds_made": "1 In–O"}, "atoms_within_3.5_Å_xyz": "H 0.00 0.00 0.00; O 0.89 -0.37 0.32; O -1.33 0.56 -0.57; In -1.00 2.15 0.77; In 0.54 -2.46 0.62; O 0.16 -2.07 -1.60; O -1.51 -2.04 0.85; In 1.97 -0.86 -1.68; In -2.20 -1.29 -0.97; In 2.26 0.88 1.39; O 0.95 2.55 1.36; O 0.89 0.54 -2.86; In -1.14 1.53 -2.44; O -0.12 2.91 -1.18; O 3.09 0.74 -0.60; O -1.91 1.26 2.37", "H's_wavenumbers_cm⁻¹": [2708, 1302, 994], "formation_energy_eV": {"r²SCAN": -1.45, "HSE06": -1.29, "DD-PBE0": -0.9, "HISS": -0.95, "HSE06, relaxed": -1.28}, "of_which_the_images'_correction_in_r²SCAN_eV": 0.12, "to_add_for_a_free_energy_eV": {"for its H, against 0.05 bar of H₂": {"100 °C": 0.43, "250 °C": 0.55}}}, {"charge": "0", "searched_without": "any start from the hydroxyl beside trapped electrons, which with one electron may be a form too, and the lowest", "starting_structures": "2, of which 2 gave electrons to the conduction band", "no_form": "r²SCAN found none here, and the hybrids weren't tried."}, {"charge": "−1", "searched_as": "H⁻ on metal", "starting_structures": "45, of which 7 went to another place or bonding and 16 gave electrons to the conduction band", "hydrogen_is": "a hydroxyl", "hydrogen": [{"nearest_O_Å": 0.985, "next_O_Å": 2.88, "between_those_O_Å": 3.2, "nearest_O's_metals": "In at 2.09 Å (6 O), In at 2.15 Å (5 O)", "Bader_charge_e": 0.5}], "trapped_electrons": {"of_the_highest_filled_level": "In with 4 O has 20% (and gains 0.75 e)"}, "from_the_chosen_site_Å": 6.16, "film's_change": {"furthest_move": "O by 0.87 Å", "move_over_0.5_Å": "4 O", "bonds_broken": "2 In–O", "bonds_made": "2 In–O"}, "atoms_within_3.5_Å_xyz": "H 0.00 0.00 0.00; O -0.49 -0.85 -0.01; In 1.95 1.25 -0.08; In -2.24 -0.57 1.09; In 0.99 -2.29 0.60; O 2.62 -0.93 0.73; O -0.84 0.43 2.73; O -0.70 2.96 -0.46; O 1.32 -2.44 -1.52; O -2.93 1.30 0.11; In 0.13 -1.42 -2.87; In 0.32 2.20 2.36; O -2.26 0.05 -2.42; In 0.17 2.37 -2.40; O 0.56 0.56 -3.35", "H's_wavenumbers_cm⁻¹": [3237, 968, 631], "trapped_electrons'_Kohn–Sham_level_eV": {"r²SCAN": 0.12, "HSE06": -0.22, "DD-PBE0": -0.97, "HISS": -0.49, "HSE06, relaxed": -0.49}, "formation_energy_eV": {"r²SCAN": 0.48, "HSE06": 0.33, "DD-PBE0": -0.01, "HISS": 0.23, "HSE06, relaxed": 0.27}, "of_which_the_images'_correction_in_r²SCAN_eV": 0.06, "to_add_for_a_free_energy_eV": {"for its H, against 0.05 bar of H₂": {"100 °C": 0.42}}}, {"charge": "−1", "searched_as": "a hydroxyl beside two trapped electrons", "starting_structures": "82, of which 17 went to another place or bonding, 38 gave electrons to the conduction band and 6 trapped their charge elsewhere in the film. The structure given was relaxed from a minimum of another search in this cell", "hydrogen_is": "a hydroxyl", "hydrogen": [{"nearest_O_Å": 0.988, "next_O_Å": 1.77, "between_those_O_Å": 2.73, "nearest_O's_metals": "Si at 1.69 Å (4 O), In at 2.46 Å (6 O)", "Bader_charge_e": 0.62}], "trapped_electrons": {"of_the_highest_filled_level": "In with 3 O has 54% (and gains 1.07 e)"}, "from_the_chosen_site_Å": 2.93, "film's_change": {"furthest_move": "In by 2.59 Å", "move_over_0.5_Å": "1 In and 3 O", "bonds_broken": "5 In–O", "bonds_made": "3 In–O"}, "atoms_within_3.5_Å_xyz": "H 0.00 0.00 0.00; O -0.23 0.86 -0.42; O 0.03 -1.68 0.54; Si -1.90 1.10 -0.28; In 1.38 -1.98 -1.01; O -2.42 0.36 1.04; Si 0.28 -1.62 2.12; O 1.32 -0.42 2.46; O -2.47 0.56 -1.69; O 2.93 -0.81 -0.22; O -0.28 2.31 2.17; In 0.14 3.23 0.11; O 1.67 -0.55 -2.76; O -1.15 -1.22 2.84; O -1.97 2.71 -0.13; In 1.72 1.72 2.49", "H's_wavenumbers_cm⁻¹": [3251, 1110, 818], "trapped_electrons'_Kohn–Sham_level_eV": {"r²SCAN": -0.37, "HSE06": -0.8, "DD-PBE0": -1.61, "HISS": -1.19, "HSE06, relaxed": -0.97}, "formation_energy_eV": {"r²SCAN": 0.18, "HSE06": 0.03, "DD-PBE0": -0.32, "HISS": -0.08, "HSE06, relaxed": -0.01}, "of_which_the_images'_correction_in_r²SCAN_eV": 0.05, "to_add_for_a_free_energy_eV": {"for its H, against 0.05 bar of H₂": {"100 °C": 0.44}}, "relaxed_at_+1,_in_r²SCAN_at_the_lower_cutoff": {"over_the_form_given_at_+1_eV": 1.64, "film's_furthest_atom_from_its_first_place_Å": 2.67}}], "level_(+1/−1)_from_the_conduction_edge_eV": {"r²SCAN": 0.82, "HSE06": 0.66, "DD-PBE0": 0.29, "HISS": 0.44, "HSE06, relaxed": 0.63}, "that_level_with_each_form_at_−1_eV": {"searched as H⁻ on metal": {"r²SCAN": 0.97, "HSE06": 0.81, "DD-PBE0": 0.45, "HISS": 0.59, "HSE06, relaxed": 0.77}, "searched as a hydroxyl beside two trapped electrons": {"r²SCAN": 0.82, "HSE06": 0.66, "DD-PBE0": 0.29, "HISS": 0.44, "HSE06, relaxed": 0.63}}, "stable_charge_at_the_conduction_edge,_before_any_hop": {"r²SCAN": "+1", "HSE06": "+1", "DD-PBE0": "+1", "HISS": "+1", "HSE06, relaxed": "+1"}, "those_methods_agree_on_it": true, "notes": ["In the first form at −1, in r²SCAN and HSE06, the highest filled level lies over the conduction edge or within 0.3 eV of it, so in a larger cell the band may take its electrons.", "In the first form at −1, it settled outside the places or the bonding that were searched, and the values are for where it went.", "In the first form at −1, r²SCAN's search found a way under 0.2 eV high on which it gives electrons to the conduction band.", "In the second form at −1, the film doesn't go back once the defect is undone, but in r²SCAN stays 1.10 eV over where it began."], "note_on_the_runs": "A run of rough relaxations has up to four, with the time of all and the steps of the longest.", "run_times": ["rough r²SCAN relaxations of a search, in our DFT code, 58 runs (155 to 156 atoms): 58 to 2,526 s each on 4 vCPUs (AMD EPYC, Intel Xeon).", "relaxations with a learned potential, and not DFT, 2 runs (156 atoms): 7 s each on one shared H100.", "r²SCAN relaxation and single point, in our DFT code, 6 runs (155 to 156 atoms): 134 to 435 s each on 8 vCPUs (AMD EPYC, Intel Xeon).", "single points in HSE06, DD-PBE0, HISS, with the search for lower states, in our DFT code, 4 runs (155 to 156 atoms): 37 to 51 s each on one H100.", "HSE06 relaxation and single point, in our DFT code, 4 runs (155 to 156 atoms): 22 to 30 s each on one H100.", "r²SCAN force constants by finite differences, in our DFT code, 3 runs (156 atoms): 312 to 760 s each on 8 vCPUs (AMD EPYC, Intel Xeon).", "the molecule H₂ in each method, in our DFT code (2 atoms): 158 s on 8 vCPUs (AMD EPYC).", "single points in r²SCAN, HSE06, DD-PBE0, HISS, with the search for lower states, in our DFT code (155 atoms): 2,257 s on 32 vCPUs (AMD EPYC).", "single points in HSE06, with the search for lower states, in our DFT code (155 atoms): 869 s on 32 vCPUs (AMD EPYC)."]}